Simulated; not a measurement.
{"property": "core-level binding energies and their shifts (XPS)", "surface": "bare TiN(100)", "species": "BuSH (butanethiol), adsorbed whole. Its S is bonded to 1 Ti of the surface.", "structure_from": "r²SCAN+rVV10 in our DFT code relaxed it, after a search with a learned potential. It's the lowest structure found in which the adsorbate stays whole, and its reactions, which may lead lower, weren't searched for. In that functional it lies at -1.06 eV from the clean slab and the free adsorbate.", "series": ["Core levels after adsorption of H2S and the thiols, RSH, on bare TiN(100), changing the group R", "Core levels after adsorption of butyl compounds, BuX, on bare TiN(100), changing the head group X", "Core levels after adsorption of BuSH on the bare (100) faces of cubic nitrides and carbides, changing the compound", "Core levels after adsorption of BuSH on the metals, nitrides and oxides that meet in selective deposition, changing the surface"], "slab": "The slab was cut from the bulk crystal, with 4 atomic layers. The lowest 2 are held at the bulk's places. Here its cell has 52 Ti, 52 N, 4 C, S and 10 H in all, on 1.16 nm², which makes 0.86 of the added species per nm².", "definition": "A binding energy is the energy that takes one electron out of that atom's core shell, with the other electrons relaxed and the nuclei held, as in the main line of an X-ray photoelectron spectrum (XPS). It counts from the Fermi level. For a shift from a gas, the clean face's work function is added. A shift is this line less the other, so that a positive one is a higher binding energy. Its initial-state part is the change in the depth of the shell's Kohn–Sham level without a hole, and its final-state part is the rest, which is negative where the hole is better screened. Satellites, multiplets and vibrations are left out.", "method": "Plane-wave PAW DFT in VASP 6.6.1, in r²SCAN, RPBE and PBEsol, all on that one structure, with a cutoff of 450 eV, real-space projectors, Gaussian smearing of 0.15 eV, a Γ-centred 3×3 mesh, and the Coulomb kernel cut off across the vacuum. The PAW files are Ti_sv, N_GW, C, S_GW and H. Each energy is the difference of two self-consistent total energies, with and without the hole (ΔSCF). The hole is spherical and has no spin, and the rest of the core is frozen. The runs have no spin. The electron goes to the Fermi level. Our own classical correction, for a charge and its mirror image with the calculated dipole, takes out the repulsion of the hole's periodic images. Charges are Bader's, from critic2, and count the hole's own. They're only a rough guide to a shift, since a hole makes its atom's basin swell, and the border between two atoms of one element moves easily. So a species' gain of Bader electrons overstates what the hole draws from the slab, most of all where its atom is bonded to the surface. A bond here is a distance within about 0.4 Å of the sum of two covalent radii.", "scale": "The calculation gives only differences, so each functional is made to match one measured line of each element, which no shift depends on: S 2p3/2 at 170.2 eV in H2S gas (as given by Jolly, 1980); C 1s at 290.84 eV in CH4 gas (as given by Wang and Chong, 2025); Ti 2p3/2 at 453.8 eV from the Fermi level in titanium (as given by the X-Ray Data Booklet); N 1s at 405.52 eV in NH3 gas (as given by Jana and Herbert, 2023).", "known_errors": "Our lab check was on faces of metals, clean and with atoms or small molecules. r²SCAN missed 19 measured shifts of the substrate's own top atoms by 0.07 eV on average, or 20% of their mean size (RPBE by 0.06 eV and PBEsol by 0.06 eV), and by 0.1 at most, and had the right sign in 15 of the 15 of 0.2 eV or more. It missed 34 binding energies by 0.20 eV on average, or 0.05% (RPBE by 0.26 eV and PBEsol by 0.27 eV), and by 0.7 at most. In a change of those from one species or surface to another it missed by 0.29 eV, or 23% of the changes' mean size. That met our own marks. It had no case like this one, with such a species on this sort of substrate, so these values' errors may be larger. The scale of Ti is set in a metallic crystal, and carries over to other materials less well. On such scales r²SCAN's binding energies of gases were off from measurements by -0.1 to +0.1 eV for Sn, -1.2 to -0.3 eV for Ti, -1.1 to -0.3 eV for Cr, +0.3 to +0.4 eV for Fe and +0.2 to +0.9 eV for Co (at most 0.3%), and no other element was tested. A distance between such a line and another element's has that error too, and shifts between like compounds should be surer. On the molecules by which we chose the PAW files, r²SCAN's shifts differed on average from those of all-electron PySCF, whose whole core relaxes, by 0.29 eV for S (6%; 6 molecules; 0.05 eV in the final-state part alone), 0.05 eV for C (1%; 10 molecules; 0.03 eV in the final-state part alone), 0.09 eV for Ti (3%; 3 molecules; 0.10 eV in the final-state part alone) and 0.04 eV for N (1%; 8 molecules; 0.02 eV in the final-state part alone). In tests on Al, Cu or Ru, a line moved by 0.02 eV on average and 0.07 at most with the holes twice as far apart, at the same coverage (6 holes, in PBEsol); by 0.01 eV on average and 0.02 at most with a finer k-mesh (6 holes, in PBEsol); by 0.04 eV on average and 0.14 at most with a cutoff of 600 eV and exact projectors (6 holes, in r²SCAN). At the top of a tall species the holes' distance moved one by 0.11 eV. No thicker slab of a metal was tested. No shift of a surface species from a free molecule was checked against measurements, and such a one also has the error of the face's vacuum level. The lines are for this coverage, and include the field of the species in the other cells. In three PBEsol tests outside metals, a quarter of the coverage moved a line by 0.14 to 0.37 eV, or 14 to 27% of the species' change to the vacuum level. A line also depends on its structure: bonds 0.02 Å shorter moved one molecule's Hf 4f by 0.22 eV.", "substrate": {"about": "Its own lines are of a hole in a supercell of 128 atoms of the bulk crystal, at the slab's calculated lattice. The scales' crystals have lattices of their own, so even a pure metal's line can differ a little from the one that sets its scale.", "binding_energy_eV": {"Ti 2p3/2": {"r²SCAN": 454.73, "RPBE": 454.75, "PBEsol": 454.76}, "N 1s": {"r²SCAN": 397.22, "RPBE": 397.22, "PBEsol": 397.43}}, "clean_face's_work_function_eV": {"r²SCAN": 2.71, "RPBE": 2.63, "PBEsol": 2.91}, "work_function_with_the_species_in_r²SCAN_eV": 2.25}, "lines": [{"line": "S 2p3/2", "atom": "S1", "which_is": "S in BuSH, bonded to H and C, and to Ti of the surface", "atoms_like_it_with_itself": 1, "bond_lengths_ang": {"H": [1.35], "C": [1.83], "surface Ti": [2.69]}, "height_over_the_clean_face's_outermost_heavy_atom_ang": 2.6, "binding_energy_eV": {"r²SCAN": 164.39, "RPBE": 164.28, "PBEsol": 164.31}, "shifts": [{"from": "free BuSH's S bonded to H and C", "eV": {"r²SCAN": -1.94, "RPBE": -2.11, "PBEsol": -1.87}, "initial-state_part_in_r²SCAN_eV": 1.0, "final-state_part_in_r²SCAN_eV": -2.94}], "in_r²SCAN": {"bader_charge_without_and_with_the_hole_e": [-0.04, -0.2], "species'_gain_of_bader_electrons_with_the_hole": 0.86, "correction_for_the_hole's_images_already_included_eV": 0.0}}, {"line": "C 1s", "atom": "C2", "which_is": "C in BuSH, bonded to 2 H, C and S", "atoms_like_it_with_itself": 1, "bond_lengths_ang": {"H": [1.09, 1.09], "C": [1.52], "S": [1.83]}, "height_over_the_clean_face's_outermost_heavy_atom_ang": 3.2, "doubt": "With a hole in every cell the work function is under 2 eV, so the species probably draws too many electrons. In one such test, putting the holes twice as far apart cut those by 30%, and the line by 0.11 eV.", "binding_energy_eV": {"r²SCAN": 286.51, "RPBE": 286.38, "PBEsol": 286.39}, "shifts": [{"from": "free BuSH's C bonded to 2 H, C and S", "eV": {"r²SCAN": -2.07, "RPBE": -2.2, "PBEsol": -2.04}, "initial-state_part_in_r²SCAN_eV": 0.51, "final-state_part_in_r²SCAN_eV": -2.58}], "in_r²SCAN": {"bader_charge_without_and_with_the_hole_e": [-0.07, -1.08], "species'_gain_of_bader_electrons_with_the_hole": 0.79, "correction_for_the_hole's_images_already_included_eV": -0.01}}, {"line": "C 1s", "atom": "C3", "which_is": "C in BuSH, bonded to 2 H and 2 C", "atoms_like_it_with_itself": 2, "bond_lengths_ang": {"H": [1.1, 1.1], "C": [1.52, 1.52]}, "height_over_the_clean_face's_outermost_heavy_atom_ang": 3.4, "doubt": "With a hole in every cell the work function is under 2 eV, so the species probably draws too many electrons. In one such test, putting the holes twice as far apart cut those by 30%, and the line by 0.11 eV.", "binding_energy_eV": {"r²SCAN": 286.56, "RPBE": 286.43, "PBEsol": 286.38}, "shifts": [{"from": "free BuSH's C bonded to 2 H and 2 C (the mean of 2 such atoms, at 290.67 eV in r²SCAN)", "eV": {"r²SCAN": -1.4, "RPBE": -1.56, "PBEsol": -1.44}, "initial-state_part_in_r²SCAN_eV": 0.34, "final-state_part_in_r²SCAN_eV": -1.74}], "in_r²SCAN": {"bader_charge_without_and_with_the_hole_e": [0.09, -1.09], "species'_gain_of_bader_electrons_with_the_hole": 0.56, "range_of_the_like_atoms'_initial-state_shifts_from_this_one_eV": [0.0, 0.32], "correction_for_the_hole's_images_already_included_eV": -0.02}}, {"line": "C 1s", "atom": "C4", "which_is": "C in BuSH, bonded to 3 H and C", "atoms_like_it_with_itself": 1, "bond_lengths_ang": {"H": [1.09, 1.09, 1.1], "C": [1.52]}, "height_over_the_clean_face's_outermost_heavy_atom_ang": 3.4, "doubt": "With a hole in every cell the work function is under 2 eV, so the species probably draws too many electrons. In one such test, putting the holes twice as far apart cut those by 30%, and the line by 0.11 eV.", "binding_energy_eV": {"r²SCAN": 286.3, "RPBE": 286.16, "PBEsol": 286.09}, "shifts": [{"from": "free BuSH's C bonded to 3 H and C", "eV": {"r²SCAN": -1.64, "RPBE": -1.82, "PBEsol": -1.68}, "initial-state_part_in_r²SCAN_eV": 0.34, "final-state_part_in_r²SCAN_eV": -1.98}], "in_r²SCAN": {"bader_charge_without_and_with_the_hole_e": [0.02, -1.18], "species'_gain_of_bader_electrons_with_the_hole": 0.58, "correction_for_the_hole's_images_already_included_eV": -0.01}}, {"line": "Ti 2p3/2", "atom": "Ti5", "which_is": "surface Ti bonded to 5 N, and to S of the species", "atoms_like_it_with_itself": 1, "bond_lengths_ang": {"N": [2.07, 2.12, 2.13, 2.13, 2.13], "species S": [2.69]}, "height_over_the_clean_face's_outermost_heavy_atom_ang": -0.1, "binding_energy_eV": {"r²SCAN": 454.81, "RPBE": 454.81, "PBEsol": 454.81}, "shifts": [{"from": "the substrate's own line", "eV": {"r²SCAN": 0.08, "RPBE": 0.05, "PBEsol": 0.06}, "initial-state_part_in_r²SCAN_eV": 0.16, "final-state_part_in_r²SCAN_eV": -0.08}], "in_r²SCAN": {"bader_charge_without_and_with_the_hole_e": [1.82, 1.44], "correction_for_the_hole's_images_already_included_eV": 0.0}}], "agreement_of_the_functionals": {"shifts_whose_sign_they_agree_on": 4, "shifts_whose_sign_they_disagree_on": 0, "other_shifts_within_0.1_eV_of_zero_in_one_or_more": 1, "their_mean_span": "0.15 eV, or 11% of the shifts' mean size"}, "clean_face's_top_atoms'_binding_energies_in_r²SCAN_eV": ["Ti bonded to 5 N, 0.2 Å deep: 454.80", "Ti bonded to 6 N, 2.2 Å deep: 454.55"], "structure": {"about": "In Å, with z along the outward normal. The atoms with lines are numbered, and the rest of the species and the slab's nearest atoms follow.", "cell_ang": [[10.77, 0.0, 0.0], [0.0, 10.77, 0.0], [0.0, 0.0, 21.0]], "atoms": ["S1 0.00 0.00 0.00", "C2 -0.06 1.72 0.62", "C3 1.32 3.83 0.84", "C4 2.72 4.43 0.79", "Ti5 -0.08 0.07 -2.69", "C 1.34 2.32 0.59", "H 3.35 4.05 1.60", "H 3.22 4.17 -0.15", "H 2.69 5.52 0.86", "H 0.70 4.30 0.08", "H 0.86 4.04 1.81", "H 1.82 2.11 -0.37", "H 1.97 1.82 1.33", "H -0.73 2.29 -0.04", "H -0.46 1.71 1.63", "H -1.29 -0.30 0.23", "N -0.09 0.07 -4.75", "N 2.00 0.48 -2.62", "N -2.17 -0.35 -2.61", "N -0.50 2.15 -2.62", "N 0.33 -2.02 -2.61", "Ti 1.57 2.56 -2.77", "Ti 3.23 5.04 -2.76", "N 1.16 4.63 -2.61", "N 3.65 2.97 -2.61", "Ti 1.97 0.48 -4.76", "Ti -2.14 -0.34 -4.76", "Ti -0.50 2.12 -4.76", "Ti 0.33 -1.99 -4.76", "Ti 2.40 -1.59 -2.76", "Ti -2.58 1.73 -2.77", "Ti -1.75 -2.42 -2.76", "Ti -0.92 4.21 -2.77", "N 5.30 5.45 -2.61", "Ti 4.06 0.89 -2.77"]}, "run_times": ["the ground state of a slab in VASP, in PBEsol and then RPBE and then r²SCAN (119 atoms): 3,125 s on 16 vCPUs (AMD EPYC).", "a core hole of a slab in VASP, in PBEsol and then RPBE and then r²SCAN, 5 runs (119 atoms): 3,142 to 4,079 s each on 16 vCPUs (AMD EPYC, Intel Xeon)."]}